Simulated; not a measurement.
{"formula": "CuIn3P2S2", "space_group": "P-4m2", "property": "infrared spectrum", "method": {"name": "r²SCAN, from the harmonic vibrations at Γ and the Born charges", "program": "dft", "known_error": "In our tests of r²SCAN on 200 measured infrared and Raman lines of 41 crystals, half of the frequencies were within 1.6% and nine in ten within 7%, soft ones worst, but no intensity was compared with a measurement."}, "notes": ["By symmetry, the optical modes are 3A1, seen in Raman spectra alone; and 4B2 + 7E, seen in both Raman and infrared spectra.", "Only a few kinds of bond are examined in naming a mode's motion, so it may also stretch others.", "The lines are at their harmonic, transverse frequencies. Stability away from Γ wasn't calculated. Intensities are areas, averaged over directions and for a mole of the formula as it's written. A relative one has the largest as 100, and is null where symmetry forbids the line. Brackets give the direction of the field that is absorbed. Only the main shares of the kinetic energy are given.", "The remaining notes are on the crystal's structure and ground state.", "r²SCAN puts Cu's and Ag's filled d levels too high, so such a compound's gap is typically 0.6 to 1.1 eV too narrow, and can close."], "caution": "Some of these results are doubtful; see the notes after them.", "values": {"infrared_active_lines": 11, "strongest_line_cm-1": null}, "structure": {"cell": {"a": 4.082, "c": 11.261}, "sites": [["Cu", "1a", 0, 0, 0], ["In", "1d", 0, 0, 0.5], ["In", "2f", 0.5, 0.5, 0.2325], ["P", "2g", 0, 0.5, 0.3658], ["S", "2g", 0, 0.5, 0.8981]], "relaxed_in": "r²SCAN", "starting_structure": "a calculated one, made by putting other elements into a structure from the Materials Project or the Crystallography Open Database and relaxing it with the learned potential PET-OMat"}, "ground_state": {"method": "r²SCAN", "program": "dft", "energy_above_hull_meV_per_atom": 15, "magnetic_order": "none"}, "notes_on_the_results": {"notes": ["In r²SCAN the least direct gap is only 0.29 eV, under our limit of 0.3 eV, below which the response to a field may not be converged. So the spectrum's numbers are only as calculated, and none but the number of lines counts as a value.", "The Born charges, as means over directions and each element's atoms, are 1.05 for Cu, 2.67 for In, −2.46 for P and −2.08 for S. A line's dipole needn't follow from the mean Born charges, since their principal values run from −2.97 to −1.34 for S."]}, "run_times": {"this_property": ["r²SCAN DFPT Γ-point phonons, permittivity and Born charges with their ground state (8 atoms, 196 k-points, 2,304-point k-mesh for the density and further k-points of its own for the field's response): 58 s on 16 vCPUs (AMD EPYC)."]}}